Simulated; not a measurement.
{"formula": "BaLa2In2S7", "space_group": "Pbam", "property": "relaxed structure and ground state", "method": {"name": "B3LYP", "program": "dft", "in_general": "The crystal is relaxed with density functional theory in a plane-wave PAW code, using B3LYP, a hybrid functional that was fitted to molecules, with a fifth of exact exchange, with spin. DFT starts from a learned potential's guess (PET-MAD or PET-OMat) where that lies near the starting structure, and from the starting structure too where the guess goes far. A few collinear magnetic orders are tried wherever a moment survives, and the relaxation keeps the starting symmetry unless such an order lowers it. All this is at 0 K, for perfectly ordered crystals, without zero-point energy, spin–orbit coupling, a Hubbard U or long-range dispersion forces. Here r²SCAN relaxes each crystal first and searches its magnetic orders. B3LYP then relaxes it again on a coarser k-mesh, and its energy is corrected to the usual mesh by the change that r²SCAN shows between the two. In HSE06, where we tested it, that leaves an error of about 2 meV per atom in an insulator, and up to 20 in a metal. Where both functionals give a crystal no moments and a gap of over 0.15 eV, and r²SCAN shows that the coarser mesh displaces its structure, that is corrected in the same way."}, "values": {"volume_Å3_per_atom": 26.13, "density_g_per_cm3": 4.6, "formation_energy_eV_per_atom": -1.774, "band_gap_eV": 2.68, "least_direct_gap_eV": 2.68, "magnetic_order": "none"}, "structure": {"cell": {"a": 11.916, "b": 12.776, "c": 4.119}, "sites": [["Ba", "2a", 0, 0, 0], ["La", "4g", 0.1168, 0.3564, 0], ["In", "4h", 0.2116, 0.6219, 0.5], ["S", "2d", 0, 0.5, 0.5], ["S", "4g", 0.1409, 0.711, 0], ["S", "4h", 0.087, 0.1957, 0.5], ["S", "4h", 0.2158, 0.9396, 0.5]], "relaxed_in": "B3LYP", "starting_structure": "a calculated one from the Open Quantum Materials Database", "before_relaxation": {"space_group": "Pbam", "cell": {"a": 11.69, "b": 12.489, "c": 4.09}, "sites": [["Ba", "2a", 0, 0, 0], ["La", "4g", 0.1188, 0.3562, 0], ["In", "4h", 0.2098, 0.622, 0.5], ["S", "2d", 0, 0.5, 0.5], ["S", "4g", 0.1402, 0.7166, 0], ["S", "4h", 0.0841, 0.1959, 0.5], ["S", "4h", 0.2139, 0.9366, 0.5]]}}, "notes_on_the_results": {"notes": ["Relaxed BaLa₂In₂S₇: space group Pbam, 24 atoms in the primitive cell, 26.13 Å³ per atom, 4.60 g/cm³", "Neighbours: Ba has 10 S (4 at 3.38, 4 at 3.40 and 2 at 4.06 Å). La has 8 S at 2.93 to 3.43 Å. In has 5 S (4 at 2.48 to 2.58 and 1 at 2.96 Å). S1 has 2 In at 2.96 Å and 4 La at 3.09 Å. S2 has 2 In at 2.50 Å (111° apart), 2 La at 3.19 and 3.43 Å and 1 Ba at 4.06 Å. S3 and S4 have 1 In at 2.48 to 2.58 Å, 2 La at 2.93 to 3.06 Å and 2 Ba at 3.38 to 3.40 Å.", "Formation energy: −1.774 eV per atom, from bcc Ba (space group Im-3m), double hcp La (space group P6_3/mmc), tetragonal In (space group I4/mmm) and orthorhombic S₈ (space group Fddd).", "Magnetism: no moments.", "r²SCAN had relaxed the crystal to 24.89 Å³ per atom.", "Band gap (B3LYP): 2.68 eV, direct, at Γ. On this structure r²SCAN's gap is 1.85 eV, and direct."]}, "run_times": {"this_calculation": ["The learned potential PET-MAD, first guess at the structure, which DFT may not use (24 atoms): 12 s on 4 vCPUs (AMD EPYC).", "r²SCAN single point, 2 runs (24 atoms): 15 s (12 k-points) and 41 s (20 k-points, spin-polarised) on 4 vCPUs (Intel Xeon).", "r²SCAN single point, 2 runs (24 atoms, 84 k-points): 11 to 14 s each on 16 vCPUs.", "r²SCAN relaxation (24 atoms, 20 k-points, 6 steps): 14 s on 16 vCPUs (Intel Xeon).", "B3LYP relaxation (24 atoms, 12 k-points, 7 steps): 2.0 min on 16 vCPUs (Intel Xeon).", "r²SCAN single point with band energies (24 atoms, 20 k-points, bands at 54 k-points): 47 s on 16 vCPUs (Intel Xeon).", "r²SCAN single point with band energies (24 atoms, 20 k-points, bands at 4 k-points): 29 s on 4 vCPUs (Intel Xeon).", "B3LYP single point with band energies (24 atoms, 24 k-points, bands at 1 k-point): 28 s on 32 vCPUs (AMD EPYC).", "Together these used 76 vCPU-minutes."]}}